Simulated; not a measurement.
{"formula": "C28H14F10N4", "space_group": "P-1", "property": "effective masses", "method": {"name": "r²SCAN+rVV10 without spin–orbit coupling or phonons, as the bare bands' conductivity masses, averaged over each edge's carriers at 300 K", "program": "The DFT code and BoltzTraP2 26.3.1"}, "notes": ["A carrier's mass is the harmonic mean over directions.", "The distance to the next band is the least at one k-point, among the states within 0.1 eV of the edge.", "A density-of-states mass gives the effective density of states at 300 K, and can lie under the conductivity mass where a band isn't parabolic.", "Values are capped at 50 mₑ. A heavier mass is only rough, and the interpolation's noise can make it far too light.", "Coordinates of k are in the reciprocal axes of the conventional cell.", "The remaining notes are on the crystal's structure and ground state.", "In a crystal of molecules, the gap in r²SCAN+rVV10 was typically 35 to 45% narrower than by G₀W₀ in our tests."], "values": {"electron_mass_mₑ": 4.3, "electron_masses_by_direction_mₑ": {"at 17° from [1−11]": 2.3, "at 28° from a": 5.5, "at 18° from [111]": 14}, "electron_density_of_states_mass_mₑ": 4.0, "effective_density_of_conduction_states_at_300_K_per_cm3": 2e+20, "conduction_bottom_at": "zone-boundary point k = (0, 0.5, −0.5)", "distance_to_the_next_conduction_band_eV": 0.28, "hole_mass_mₑ": 22, "hole_masses_by_direction_mₑ": {"at 15° from b": 10, "at 16° from the normal to the bc plane": 23, "normal to the ab plane": "over 50"}, "hole_density_of_states_mass_mₑ": 9.8, "effective_density_of_valence_states_at_300_K_per_cm3": 7.7e+20, "valence_top_at": "zone-boundary point k = (0, 0.5, 0)", "distance_to_the_next_valence_band_eV": 0.1}, "structure": {"cell": {"a": 7.24, "b": 7.512, "c": 11.567, "alpha": 96.77, "beta": 90.73, "gamma": 109.05}, "sites": [["C", "2i", 0.0281, 0.4445, 0.3167], ["C", "2i", 0.0223, 0.1858, 0.4292], ["C", "2i", 0.0189, 0.4822, 0.7795], ["C", "2i", 0.034, 0.7506, 0.6748], ["C", "2i", 0.1465, 0.8698, 0.7708], ["C", "2i", 0.1331, 0.6048, 0.8717], ["C", "2i", 0.1952, 0.7988, 0.8674], ["C", "2i", 0.3537, 0.1718, 0.1956], ["C", "2i", 0.3611, 0.3195, 0.132], ["C", "2i", 0.4317, 0.0533, 0.3732], ["C", "2i", 0.4394, 0.21, 0.3089], ["C", "2i", 0.4516, 0.5071, 0.1817], ["C", "2i", 0.4638, 0.4533, 0.705], ["C", "2i", 0.4687, 0.6008, 0.6423], ["H", "2i", 0.1193, 0.2937, 0.4943], ["H", "2i", 0.2822, 0.0256, 0.1579], ["H", "2i", 0.296, 0.2884, 0.0439], ["H", "2i", 0.3553, 0.9084, 0.332], ["H", "2i", 0.3939, 0.3077, 0.6656], ["H", "2i", 0.4024, 0.5735, 0.5547], ["H", "2i", 0.4568, 0.6226, 0.1322], ["N", "2i", 0.0376, 0.9895, 0.5532], ["N", "2i", 0.4882, 0.9168, 0.5232], ["F", "2i", 0.0434, 0.7041, 0.2158], ["F", "2i", 0.1372, 0.5676, 0.4039], ["F", "2i", 0.2127, 0.0574, 0.7731], ["F", "2i", 0.1837, 0.5374, 0.9638], ["F", "2i", 0.3047, 0.9167, 0.9561]], "relaxed_in": "r²SCAN+rVV10", "starting_structure": "a measured one from the Crystallography Open Database"}, "ground_state": {"method": "r²SCAN+rVV10", "program": "dft", "energy_above_hull_meV_per_atom": 406, "magnetic_order": "none"}, "notes_on_the_results": {"notes": ["The valence band comes within 0.02 eV of its top at the zone-boundary point k = (0, 0.5, −0.5) too.", "Holes, whose edge lies at the zone-boundary point k = (0, 0.5, 0): 10.5 mₑ at 15° from b, 23.0 at 16° from the normal to the bc plane and over 3100 normal to the ab plane, with a harmonic mean of 21.6. Their band comes within 0.02 eV of that edge at the zone-boundary point k = (0, 0.5, −0.5), where the gap counts as direct. Their density-of-states mass, with all bands and valleys, is 9.76 mₑ. At the edge's own wavevector, the next band lies 0.17 eV lower. Among the states within 0.1 eV of the edge, that vertical distance falls to about 0.10 eV.", "The remaining notes are on the crystal's structure and ground state.", "Its volume ends 6% smaller than in the measured structure from which it began. The calculation leaves out thermal and zero-point expansion."], "on_the_method": {"known_error": "We have no test on crystals of molecules or on bands as narrow as its electrons' and holes', whose masses depend strongly on the functional, and whose real carriers often hop as small polarons."}}, "run_times": {"this_property": ["r²SCAN+rVV10 single point with band energies, 5 runs (56 atoms, 18 k-points): from 50 s (bands at 46 k-points) to 87 s (bands at 320 k-points) on 16 vCPUs (Intel Xeon), summing to 6.1 min.", "BoltzTraP2, band interpolation and Boltzmann transport (56 atoms, 6 bands, 430 irreducible k-points): 3 s on 4 vCPUs (AMD EPYC).", "Together these used 97 vCPU-minutes."]}}